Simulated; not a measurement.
{"formula": "La12AlGe5", "space_group": "Immm", "property": "magnetic ground state among collinear orders", "method": {"name": "r²SCAN", "program": "dft", "known_error": "On metals with no moment on V to Ni or in an f shell in our tests, it told rightly whether a magnet has a net moment or is an antiferromagnet in 4 of 7, gave moments to 7 of 18 that have no magnetic order, and made weak magnets' moments several times too large. Its competing phases and elements may have used any of our builds. Put on one zero, their energies agreed within 0.13 meV per atom in nine of ten, but about one magnetic run in fifty ended in another state."}, "notes": ["The moments are spins alone, and a site's is that within a sphere whose radius is about 0.4 of its atom's shortest bond.", "A label such as La1 counts that element's sites, in the structure's order."], "caution": "Some of these results are doubtful; see the notes after them.", "values": {"magnetic_order": "ferromagnetic", "kind_of_order_is_decided_in_this_method": false, "net_moment_μB_per_formula_unit": 0.68, "magnetisation_T": 0.014, "site_moments_μB": {"La1": 0.04, "La3": 0.04}, "spin_polarisation_at_fermi_level_percent": -1}, "structure": {"cell": {"a": 9.982, "b": 10.443, "c": 10.658}, "sites": [["La", "8l", 0, 0.1967, 0.2507], ["La", "8m", 0.2871, 0, 0.1738], ["La", "8n", 0.2345, 0.3236, 0], ["Al", "2a", 0, 0, 0], ["Ge", "2c", 0.5, 0.5, 0], ["Ge", "4h", 0, 0.37, 0.5], ["Ge", "4j", 0.5, 0, 0.383]], "relaxed_in": "r²SCAN", "starting_structure": "a calculated one from the Alexandria database"}, "ground_state": {"method": "r²SCAN", "program": "dft", "energy_above_hull_meV_per_atom": 84}, "notes_on_the_results": {"notes": ["The polarisation is averaged over about 0.1 eV, and is negative since it favours the minority spin.", "The magnetic order is undecided, since a rougher run with opposed spins, which are slight within the atomic spheres, ended near or below parallel spins and wasn't followed up. The values are for the lowest of the other states. DFT often gives a metal weak moments that the real one lacks, so this one's may not be real.", "No state is clearly lower than this one, of those found from eight collinear starts. One rougher run, whose opposed spins are slight within the atomic spheres, ended 0.5 meV per magnetic atom below parallel spins, and isn't counted among the other states. The atoms that count as magnetic here are 2/3 of the La."]}}